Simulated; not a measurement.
{"formula": "KTlPuCl6", "space_group": "P-31c", "property": "band gap", "method": {"name": "HSE06, without phonons or spin–orbit coupling", "program": "dft", "known_error": "We have no test on such magnets, and in our tests on four magnetic dioxides of actinides HSE06 missed the measured gap by 0.3 eV on average."}, "notes": ["Spin–orbit coupling, which is left out, splits a partly filled f shell, and may change this gap markedly.", "The remaining notes are on the crystal's structure and ground state.", "A partly filled 5f shell has several states in r²SCAN, and a calculation can end in one that is up to 0.1 eV per atom above the lowest, with another gap and another ranking of the magnetic orders.", "r²SCAN puts the filled 5f levels of plutonium too high and the empty ones too low, so the real gap may be much wider than r²SCAN's, as it was by 1.5 to 2 eV in our tests of three dioxides.", "r²SCAN+rVV10 can choose the wrong magnetic order, or give one to a crystal that really has none."], "caution": "The crystal's structure or ground state is in some doubt; see the notes after the results.", "values": {"band_gap_eV": 2.08, "gap_type": null, "least_direct_gap_eV": null, "band_gap_with_spin_orbit_eV": null}, "structure": {"cell": {"a": 7.663, "c": 11.675}, "sites": [["K", "2c", "1/3", "2/3", 0.25], ["Tl", "2b", 0, 0, 0], ["Pu", "2d", "2/3", "1/3", 0.25], ["Cl", "12i", 0.0496, 0.386, 0.6257]], "relaxed_in": "r²SCAN+rVV10", "starting_structure": "a calculated one from the Alexandria database"}, "ground_state": {"method": "r²SCAN+rVV10", "program": "dft", "energy_above_hull_meV_per_atom": 39, "band_gap_eV": 1.13, "band_gap_with_spin_orbit_eV": 1.02, "magnetic_order": "ferromagnetic", "kind_of_order_is_decided_in_this_method": false}, "notes_on_the_results": {"notes": ["Whether the gap is direct is left open, since the calculated cell, of 36 atoms, is nearly 2 copies of a smaller one, whose bands it folds together.", "HSE06 with spin–orbit coupling isn't set up here for magnets. The change that the coupling makes in r²SCAN+rVV10 would leave a gap of 1.97 eV, but what it does to this partly filled shell there needn't hold in HSE06.", "The remaining notes are on the crystal's structure and ground state.", "The ground state's moments on plutonium are the spins alone, without the orbital moments that spin–orbit coupling brings. The real moments on plutonium, and their order, may be quite different, or they may vanish.", "The magnetic order is undecided, since the lowest states are too close to rank with confidence.", "A distortion to a lower symmetry strains the crystal by up to 0.2% and shifts atoms by up to 0.07 Å, which is averaged out in the structure that is given.", "The magnetic order is in doubt, since the runs that ranked the orders may have filled the orbitals differently.", "The ground state's band edges weren't searched for again with spin–orbit coupling, so its gap with that may be too wide."]}, "run_times": {"this_property": ["HSE06 single point with band energies, 2 runs (36 atoms, 4 k-points, bands at 8 k-points, spin-polarised): 43 to 45 min each on 32 vCPUs (Intel Xeon).", "PBEsol+U single point, 2 runs (36 atoms, 4 k-points, spin-polarised): 1.9 to 4.1 min each on 4 vCPUs (Intel Xeon).", "PBEsol+U search for the lowest filling of the orbitals (36 atoms, 4 k-points, spin-polarised, light settings): 5.4 min on 16 vCPUs (Intel Xeon).", "Together these used 49 vCPU-hours."]}}